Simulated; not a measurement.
{"formula": "Ba6RhAg", "space_group": "R-3", "property": "magnetic moments under pressure", "method": {"name": "r²SCAN, from cells of slightly less and more volume with the shape and atoms relaxed, at 0 K", "program": "dft", "known_error": "In our tests of r²SCAN on three strongly magnetic metals, the net moment's fall with pressure was within 12% of the measured one in two of them, but three times too small in YFe₂, and in 29 crystals whose d ln m/d ln V was 1 or more, another meta-GGA found no magnetic order in half, and typically differed by a factor of two in the rest."}, "notes": ["The remaining notes are on the crystal's structure and ground state.", "r²SCAN can give a metal moments that are too large, or that the real one lacks, and can choose the wrong order."], "caution": "The crystal's structure or ground state is in some doubt; see the notes after the results.", "structure": {"cell": {"a": 7.932, "c": 22.861}, "sites": [["Ba", "18f", 0.0009, 0.3149, 0.9213], ["Rh", "3a", 0, 0, 0], ["Ag", "3b", 0, 0, 0.5]], "relaxed_in": "r²SCAN", "starting_structure": "a calculated one from the Alexandria database"}, "values": {"log_moment_slope_with_log_volume": -0.21, "hydrostatic_bulk_modulus_GPa": 12.1}, "ground_state": {"method": "r²SCAN", "program": "dft", "energy_above_hull_meV_per_atom": 23, "magnetic_order": "ferromagnetic", "kind_of_order_is_decided_in_this_method": false}, "notes_on_the_results": {"notes": ["With 2% less and more volume (steps of 0.02 in ln V), and the shape and atoms relaxed, in the same magnetic order, the pressure changes by +0.25 and −0.23 GPa, which is a bulk modulus of 12.1 GPa. Each 1% of volume changes a by 0.36% and c by 0.28%.", "The integral of the spin density's size, which is 0.29 μB per atom, changes by +0.18% when squeezed and by −0.68% when stretched, so d ln m/d ln V is −0.21. The net moment changes by +0.027 and −0.027 μB per formula unit.", "The remaining notes are on the crystal's structure and ground state.", "The magnetic order is undecided, since no order with opposed spins was tried."]}, "run_times": {"this_property": ["r²SCAN relaxation in a fixed cell, 5 runs (8 atoms, 245 k-points, spin-polarised): from 31 s (1 step) to 57 s (3 steps) on 16 vCPUs (AMD EPYC), summing to 3.5 min."]}}